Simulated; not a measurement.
{"material": "amorphous Tm₂O₃ on GaN", "family": "amorphous insulators on GaN and silicon carbide", "design": {"channel": "GaN", "host": "Tm", "guest": null, "share": 0.5, "nitrogen": 0}, "what": "band alignment of amorphous Tm₂O₃ on GaN(0001)", "method": "The line-up is the mean of 10 stacks in r²SCAN, and the insulator's edges are the median of 4 vibrating cells in dielectric-dependent PBE0. All were quenched with the learned potential PET-MAD. The channel's edges are HSE06's, with spin–orbit coupling. The code is our DFT code, but for the channel's lattice and spin–orbit shift and the permittivity, which are VASP's. The interfaces are abrupt, with no interlayer. A stack has a gap if r²SCAN gives it over 0.3 eV at its one k-point. The others are averaged in, and the barriers are unsound if they are the majority. VASP is version 6.6.1, in our patched build r9 for the channel, and its unpatched build for the permittivity. Stacks and cells of the glass are tested by their structures, with limits of our own, and those that fail are left out of the means. A stack fails if no chain of bonds leads through its insulator, if it holds a molecule of N₂, or if it partly crystallised. A cell of the glass fails for either of the last two reasons, and also counts as partly crystallised if neighbouring cations' bond-order vectors q₆ overlap by over 0.5 on average. One with a bond between two anions is also run in r²SCAN on 2×2×2 k-points, and fails unless it has a gap of at least 0.5 eV there. Any that fail several tests are counted under only one. The method's own check against measurements was made without these tests. The optical permittivity is from r²SCAN in VASP.", "check_against_measurements": {"summary": "Barriers for holes were compared with 18 photoemission values from three groups, mostly of simple oxides on GaN. A change of insulator within one group's values was 0.63 eV off, against 1.03 eV for predicting no change, but among the metal oxides alone it was hardly better than predicting no change. Barriers for electrons failed the same check (1.6 eV off, no better than no change), and oxynitrides, the interface's own dipole and the other properties are unchecked.", "properties": {"barrier for holes": {"bar": "missed, with an error in a change of 0.63 eV, where 0.5 was allowed and predicting no change gives 1.03", "least_change_taken_as_resolved": "0.65 eV"}}, "failed": {"barrier for electrons": "an error in a change of 1.63 eV, against a bar of 0.50 and 1.60 for predicting no change"}}, "known_limit": "Against 12 measured cases on GaN and SiC, ten of this method's conduction edges were within about 0.8 eV, as often high as low. MgO's was about 3 eV too low, and that of an oxide of Al and Ti 1.5 eV too high. So a change in the barrier for electrons between insulators was no better than predicting none. Where our DFT code holds a lanthanide's 4f shell in the core, it uses pslibrary's PAW files with an added f projector. That projector was set by agreement with VASP, so a repeat in VASP isn't wholly independent.", "caveats": ["The learned potential treated Tm as Lu. DFT has Tm with its 4f shell in the core, so the edges leave out any 4f levels.", "By our own rule, a cell is partly crystallised if its cations' strongest Bragg peak is over half a perfect crystal's. Glassy ones have 0.15 to 0.4 of it, and some lie between.", "The hybrid's gaps of these glasses can miss those of real films by about 2 eV either way. Silica's is 9.9 eV against a measured 8.9 (Afanas'ev and Stesmans, 2000), and MgO's barriers on GaN are 2.3 eV for holes and 0.1 for electrons, against a measured 1.2 and 2.8 (Supardan and colleagues, 2019)."], "percent_of_stacks_with_a_gap": 100.0, "channel_gap_ev": 3.154, "values": {"electron_barrier_ev": 1.14, "hole_barrier_ev": 1.109, "insulator_gap_ev": 5.404, "density_g_cm3": 8.898, "optical_permittivity": 3.731}, "standard_errors_of_sampling": {"electron_barrier_ev": 0.178, "hole_barrier_ev": 0.117, "insulator_gap_ev": 0.145, "density_g_cm3": 0.068, "optical_permittivity": 0.022}, "tests_of_the_structures": {"stacks": {"calculated": 10, "passed": 10}, "cells_of_the_glass": {"calculated": 6, "passed": 4, "partly_crystallised": 2}}, "definitions": "The barrier for holes is the channel's valence edge less the insulator's, and that for electrons is the insulator's conduction edge less the channel's. By our own rule, the glass's valence edge passes over one filled level for every 20 anions, which in oxides usually puts it 0.2 to 0.7 eV under the highest, and with nitrogen can put it further. Its conduction edge passes over up to as many empty levels that are spread over fewer than ten atoms.", "run_times": ["r²SCAN and HSE06 on the channel's crystal in our DFT code (4 atoms): 11 s on 16 vCPUs (Intel Xeon).", "melt, quench and vibrations of the glass with PET-MAD, 6 runs (100 atoms): 1,040 to 2,305 s each on 4 vCPUs (AMD EPYC, Intel Xeon).", "r²SCAN relaxation of the glass in our DFT code, 6 runs (100 atoms): 101 to 878 s each on 16 vCPUs (AMD EPYC, Intel Xeon).", "levels of the glass in our DFT code, once with HSE06 and twice with dielectric-dependent PBE0, 6 runs (100 atoms): 205 to 472 s each on 16 vCPUs (AMD EPYC, Intel Xeon).", "melt and quench of the insulator on the channel with PET-MAD, 10 runs (282 atoms): 677 to 1,463 s each on 16 vCPUs (AMD EPYC, Intel Xeon).", "r²SCAN relaxation of the stack in our DFT code, 10 runs (372 atoms): 335 to 984 s each on 16 vCPUs (AMD EPYC, Intel Xeon)."]}